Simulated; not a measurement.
{"title": "Dissociative adsorption, on bare Si(100), with buckled dimers (p(2×2)): MoO₂Cl₂ dissociates at its bond to Cl", "sort": "dissociative adsorption", "process": "Steps of this sort occur in chemical vapour and atomic layer deposition. These molecules and this surface are one of many combinations that were calculated for comparison, and need not be a working process.", "equation": "MoO₂Cl₂ → MoO₂Cl* + Cl*", "notation": "A star marks what is bound to the surface.", "surface": "bare Si(100), with buckled dimers (p(2×2))", "molecules": ["MoO₂Cl₂, dichlorodioxomolybdenum"], "series": [{"series": "on several surfaces: MoO₂Cl₂ dissociates at its bond to Cl", "what_changes": "the surface", "here": "bare Si(100), with buckled dimers (p(2×2))"}, {"series": "on bare Si(100), with buckled dimers (p(2×2)): a precursor of Mo dissociates at its bond to Cl", "what_changes": "the rest of the precursor", "here": "MoO₂Cl₂"}, {"series": "on bare Si(100), with buckled dimers (p(2×2)): MoO₂Cl₂ loses one Cl after another, the first as it arrives from the gas", "what_changes": "the number of ligands already lost", "here": 0}], "method": {"slab": "The slab was cut from the bulk crystal, with 7 atomic layers and an H-capped back. The lowest 2 layers and their H are held. The cell has r²SCAN+rVV10's own lattice constants. The p(2×2) buckling stands in for the real face's closely related c(4×2). For this record DFT relaxed all but the 32 held atoms of the slab's 72 (Si₅₆H₁₆), in a periodic cell of 10.87 by 10.87 Å at 90° (1.18 nm²) that is 27.5 Å high.", "dft": "Plane-wave PAW DFT in our DFT code, with a cutoff of 540 eV (around which the plane waves fade out), a 2×2 mesh of k-points shifted from Γ by 0.5 and 0.5 of a step, Gaussian smearing of 0.01 eV and a dipole correction. Each gas is one molecule in a box, at the same cutoff. Structures were converged on r²SCAN+rVV10's own forces, to 0.03 eV/Å unless a doubt says otherwise, by our optimiser, in which a learned potential only chooses the next point. Each energy is then a single point with a search for lower electronic states, magnetic ones included. The values in HSE06-D3(BJ), rev-vdW-DF2 and RPBE are such single points on r²SCAN+rVV10's structures, and not those methods' own minima or saddles. RPBE has no dispersion term, so can put a state that dispersion binds, as it does a large adsorbed molecule, far too high.", "search": "Paths were searched with the potential PET-MAD (PET-MAD-S 1.6, learned from r²SCAN without spin), with D3(BJ) added. From 8 choices of reacting atoms it relaxed 224 poses with the bonds half made, tried to climb from 32 of them to saddles, and drove the bonds from 20 other starts, and found 8 paths, repeats included. The choices were of these sorts: with the molecule's Mo brought to a Si atom bonded to three Si, and its Cl to a Si atom bonded to three Si, across the bond between those; with the molecule's Mo brought to a Si atom bonded to three Si, and its Cl to a Si atom bonded to three Si. A second learned potential made 182 further searches for saddles and relaxed 200 poses of the adsorbed gas. One of the lowest paths was then tried in DFT. A lower path, or another reaction altogether, may exist. Any barrier between the gas and the path's start wasn't searched for in DFT.", "zero_point_terms": "They are harmonic, from the vibrations of 11 atoms at and around the reacting bonds, with all the others held. Each is for r²SCAN+rVV10's own states, and needn't suit a method whose value is between others. ", "warnings": "The optimiser's points go through the program's interface for dynamics, which can warn of a trajectory's energy whenever the search jumps to an unrelated structure. A real change of electronic state at a given structure shows against its single point, and is then listed as a doubt."}, "known_errors": ["This sort of step missed our check against measurements. Against 2 measured activation energies of water's and methanol's sticking on Si(001), with zero-point terms added, r²SCAN+rVV10 was off by 0.45 eV on average (123% of their mean size), and too low in each. On the same structures the error was 0.27 eV (74%) in HSE06-D3(BJ), 0.33 eV (92%) in rev-vdW-DF2, 0.15 eV (40%) in RPBE. An apparent activation energy of sticking is only a rough measure of the saddle's energy from the gas. No precursor was checked.", "In 97 random steps of this kind, searched with one potential, a second search with twice the tries found a path more than 0.1 eV lower, or one with no barrier, in 16, where barriers averaged 0.9 eV. Three slower ones hadn't ended, and neither search can find a mechanism that wasn't among its routes.", "On our structures, mostly of non-metals, VASP's single points repeated 133 of r²SCAN+rVV10's barriers to 0.008 eV on average (1% of their mean size), and 159 reaction energies to 0.012 eV (1%). A finer k-mesh moved such values by under 0.01 eV on average (under 1%), and by 0.17 eV at most.", "Energies are electronic ones, extrapolated to no smearing, with no zero-point, thermal or entropy terms and no spin–orbit coupling. They hold for this slab and coverage, and the slab's size wasn't varied for this case."], "doubts": ["Some of these results are doubtful; see the notes after them."], "reacting_bonds": {"site_and_mechanism": "with the molecule's Mo brought to a Si atom bonded to three Si, and its Cl to a Si atom bonded to three Si, across the bond between those", "bonds_to_form": ["Mo73–Si50", "Cl76–Si53"], "bonds_to_break": ["Mo73–Cl76"], "bonds_free_to_break_or_stay": ["Si50–Si53"]}, "outcome": "No barrier was found along this path. DFT followed it downhill to the reacted state. It starts 0.29 eV below the reactants apart, with the gas's nearest atom 3.7 Å from one of the surface's. The gas can also stay whole, as the adsorbed complex, and the barrier from that is unknown.", "values": [{"quantity": "barrier from the path's start to its end", "definition": "No saddle was found, in r²SCAN+rVV10. The other methods didn't test that.", "eV": {"r²SCAN+rVV10": 0.0}}, {"quantity": "adsorption energy, with the surface already a radical", "definition": "The energy of the adsorbed complex less that of the reactants apart. In that state the surface already has unpaired spins, so the gas isn't merely adsorbed. Places near the reacting sites were searched, and DFT also began from the lowest pose of a separate search over the whole face.", "eV": {"r²SCAN+rVV10": -3.08, "HSE06-D3(BJ)": -3.42, "rev-vdW-DF2": -2.21, "RPBE": -1.12}, "agreement": "The slab's 3 methods with dispersion agree on the sign, and span 1.21 eV, or 39% of r²SCAN+rVV10's value. RPBE, without dispersion, has the same sign as r²SCAN+rVV10.", "zero_point_term_to_add_eV": {"r²SCAN+rVV10": 0.03}}, {"quantity": "reaction energy", "definition": "The energy of the path's end less that of the reactants apart. It's negative where the step releases energy. The product is the minimum in which this path ends, and may not be the lowest.", "eV": {"r²SCAN+rVV10": -3.75, "HSE06-D3(BJ)": -4.12, "rev-vdW-DF2": -3.11, "RPBE": -2.14}, "agreement": "The slab's 3 methods with dispersion agree on the sign, and span 1.01 eV, or 27% of r²SCAN+rVV10's value. RPBE, without dispersion, has the same sign as r²SCAN+rVV10.", "zero_point_term_to_add_eV": {"r²SCAN+rVV10": 0.04}}], "notes": ["A separate search over sites and conformers found no product of this equation alone that lies more than 0.05 eV below this path's.", "HSE06-D3(BJ)'s values are less sure, since the program warned of the surface before the step, the path's end and the adsorbed complex (dispersion reference change).", "RPBE's values are less sure, since the program warned of the adsorbed complex (changed spin)."], "states": {"about": "All of these are r²SCAN+rVV10's, unless a key names another method. An atom's number is its place in the cell, and a bonded neighbour is any atom within about 1.3 times the sum of the covalent radii, which at a saddle can be a mere contact. Energies count from the surface before the step, with any arriving gas far away. Bader's charges are left out where their basins were doubtful, and on a slab with covalent bonds between like atoms, where their signs can mislead. Löwdin's are on another scale, and are too positive by the electrons that their orbitals miss, as their mean shows. Atoms' moments are Hirshfeld's. A slab's gap and edges are those of the whole thin slab at its k-points, surface states and underside included, so they aren't the material's own. Those points omit Γ, so they can overstate even the slab's gap, and serve only to compare states. Where a molecule has no bound empty level, its LUMO is a state of its box. The dipole is the whole cell's, and is positive where its positive end is on top.", "in_order": [{"state": "the surface before the step", "is": "a minimum", "lengths_Å": {"Si50–Si53": 2.34}, "bonded_neighbours_Å": {"Si50": "Si53 2.34, Si42 2.38, Si41 2.38", "Si53": "Si45 2.33, Si44 2.33, Si50 2.34"}, "loewdin_charges_e": {"Si50": -0.12, "Si53": 0.24, "mean of all atoms": 0.04}, "gap_eV": {"r²SCAN+rVV10": 0.45, "HSE06-D3(BJ)": 0.81}, "band_edges_from_the_vacuum_eV": {"r²SCAN+rVV10": {"highest_filled": -5.35, "lowest_empty": -4.9}, "HSE06-D3(BJ)": {"highest_filled": -5.51, "lowest_empty": -4.7}}, "dipole_e_Å": -0.23}, {"state": "the arriving gas", "is": "a molecule of MoO₂Cl₂", "lengths_Å": {"Mo73–Cl76": 2.25}, "bonded_neighbours_Å": {"Mo73": "O74 1.68, O75 1.68, Cl77 2.25, Cl76 2.25", "Cl76": "Mo73 2.25"}, "loewdin_charges_e": {"Mo73": 1.56, "Cl76": -0.27, "mean of all atoms": 0.04}, "homo_lumo_gap_eV": {"r²SCAN+rVV10": 4.18, "HSE06-D3(BJ)": 5.28}}, {"state": "the adsorbed complex", "is": "a minimum off the path, the lowest that was found with the gas whole, which may lie at another site", "energy_eV": -3.08, "lengths_Å": {"Mo73–Cl76": 2.54, "O75–Si50": 1.68, "O74–Si51": 1.74}, "bonded_neighbours_Å": {"Si50": "O75 1.68, Si42 2.36, Si41 2.36, Si53 2.42", "Si51": "O74 1.74, Si46 2.34, Si43 2.36, Si56 2.50", "Mo73": "O74 1.83, O75 1.89, Cl77 2.25, Cl76 2.54", "O74": "Si51 1.74, Mo73 1.83", "O75": "Si50 1.68, Mo73 1.89", "Cl76": "Si49 2.27, Mo73 2.54"}, "loewdin_charges_e": {"Si50": 0.58, "Si51": 0.52, "Mo73": 1.34, "O74": -0.63, "O75": -0.68, "Cl76": -0.18, "mean of all atoms": 0.04}, "moments_muB": {"cell": 2.0, "Mo73": 1.63, "Si52": -0.57, "Si53": 0.57, "Cl77": 0.13}, "gap_eV": {"r²SCAN+rVV10": 0.47, "HSE06-D3(BJ)": 0.87}, "dipole_e_Å": -0.22, "other_bonds_since_the_reactants": "Si49–Cl76, Si50–O75 and Si51–O74 formed"}, {"state": "the path's start", "is": "no minimum, but the point from which DFT's free relaxation began, as the potential's search placed it", "energy_eV": -0.29, "lengths_Å": {"Mo73–Si50": 4.1, "Cl76–Si53": 4.25, "Mo73–Cl76": 2.26, "Si50–Si53": 2.35}}, {"state": "the path's end", "is": "a minimum", "energy_eV": -3.75, "lengths_Å": {"Mo73–Si50": 2.5, "Cl76–Si53": 2.07, "Mo73–Cl76": 4.31, "Si50–Si53": 2.41}, "bonded_neighbours_Å": {"Si50": "Si42 2.37, Si41 2.38, Si53 2.41, Mo73 2.50", "Si53": "Cl76 2.07, Si44 2.35, Si45 2.36, Si50 2.41", "Mo73": "O74 1.66, O75 1.91, Cl77 2.29, Si50 2.50", "Cl76": "Si53 2.07"}, "loewdin_charges_e": {"Si50": -0.06, "Si53": 0.38, "Mo73": 1.29, "Cl76": -0.22, "mean of all atoms": 0.04}, "moments_muB": {"cell": 0.0, "Mo73": 0.76, "Si52": -0.58}, "gap_eV": {"r²SCAN+rVV10": 0.67, "HSE06-D3(BJ)": 1.04}, "dipole_e_Å": -0.43, "other_bonds_since_the_reactants": "Si49–O75 formed"}]}, "structures": {"about": "Positions in Å of the reacting groups and the atoms that hold them, with the vacuum along +z. The slab is periodic in its plane, so two bonded atoms may be printed a cell apart. The minima and saddles are r²SCAN+rVV10's.", "the path's start": "Si41 4.23 6.80 13.78; Si42 6.78 9.36 13.78; Si44 6.65 4.07 13.76; Si45 9.51 6.94 13.76; Si49 3.42 4.74 14.52; Si50 5.87 7.71 15.25; Si53 7.45 6.13 14.51; Mo73 5.29 6.83 19.22; O74 4.88 6.34 20.77; O75 4.14 6.16 18.19; Cl76 7.33 5.99 18.75; Cl77 5.19 9.08 19.18", "the path's end": "Si41 4.17 6.71 13.58; Si42 6.81 9.40 13.78; Si44 6.75 4.13 13.69; Si45 9.47 6.93 13.76; Si49 3.26 5.01 14.92; Si50 5.92 7.55 14.96; Si53 7.68 5.90 14.91; Mo73 4.31 7.22 16.84; O74 5.30 7.12 18.18; O75 3.23 5.70 16.44; Cl76 8.17 5.32 16.83; Cl77 3.33 9.28 16.67"}, "notes_on_the_results": {"doubts": ["In the adsorbed complex the surface's own atoms have moments of 1.6 μB in all, where they had almost none. So an electron has already passed, or a bond has opened, and any value that counts from that state isn't from the unreacted gas.", "The total spin changes between the reactants apart and the adsorbed complex. The crossing between the spin states wasn't calculated, and may lie higher or slow the step.", "The program warned of the electronic state or energy of the adsorbed complex (changed spin)."]}, "run_times": ["search for the step's paths with the learned potential PET-MAD and D3(BJ) (77 atoms): 1,341 s on 16 vCPUs (Intel Xeon).", "first guesses at the step's saddles with the learned potential PET-MAD and D3(BJ) (77 atoms): 212 s on 16 vCPUs (AMD EPYC).", "searches for saddles and their ends with a learned potential, and not DFT, 3 runs (77 atoms): 20 to 317 s each on one shared H100.", "turning groups about their bonds, with no energies: 2 s on 4 vCPUs (AMD EPYC).", "relaxations with a learned potential, and not DFT, 2 runs (77 atoms): 20 to 42 s each on one shared H100.", "checks of the proposed structures with the learned potential PET-MAD and D3(BJ), 2 runs (77 atoms): 17 to 231 s each on 8 vCPUs (AMD EPYC, Intel Xeon).", "r²SCAN+rVV10 relaxation in our DFT code, with the learned potential PET-MAD choosing the steps, 16 runs (72 to 77 atoms): 41 to 1,247 s each on 16 vCPUs (AMD EPYC, AMD EPYC 9755, Intel Xeon, Intel Xeon 6975P-C).", "r²SCAN+rVV10 single point in our DFT code, with a search for lower electronic states, 20 runs (72 to 77 atoms): 79 to 1,707 s each on 16 vCPUs (AMD EPYC, AMD EPYC 9755, Intel Xeon).", "r²SCAN+rVV10 relaxation of a molecule in our DFT code, with the learned potential PET-MAD choosing the steps (5 atoms): 17 s on 8 vCPUs (AMD EPYC).", "r²SCAN+rVV10 single point of a molecule in our DFT code, with a search for lower electronic states (5 atoms): 25 s on 8 vCPUs (AMD EPYC).", "r²SCAN+rVV10 search for saddles and their ends in our DFT code, with the learned potential PET-MAD choosing the steps, 2 runs (77 atoms): 385 to 569 s each on 16 vCPUs (AMD EPYC).", "search for the lowest product with the learned potential PET-MAD and D3(BJ) (77 atoms): 195 s on 16 vCPUs (Intel Xeon).", "rev-vdW-DF2 single point of a molecule in our DFT code, with a search for lower electronic states (5 atoms): 18 s on 8 vCPUs (AMD EPYC).", "RPBE single point of a molecule in our DFT code, with a search for lower electronic states (5 atoms): 9 s on 8 vCPUs (AMD EPYC).", "HSE06-D3(BJ) single point of a molecule in our DFT code, with a search for lower electronic states (5 atoms): 19 s on 8 vCPUs (AMD EPYC).", "rev-vdW-DF2 single point in our DFT code, with a search for lower electronic states (72 atoms): 72 s on 16 vCPUs (Intel Xeon).", "RPBE single point in our DFT code, with a search for lower electronic states (72 atoms): 56 s on 16 vCPUs (Intel Xeon).", "HSE06-D3(BJ) single point in our DFT code, with a search for lower electronic states (72 atoms): 23 s on one H200.", "rev-vdW-DF2 single points on 2 structures in our DFT code, with a search for lower electronic states (77 atoms): 492 s on 16 vCPUs (AMD EPYC 9755).", "RPBE single points on 2 structures in our DFT code, with a search for lower electronic states (77 atoms): 552 s on 16 vCPUs (AMD EPYC 9755).", "HSE06-D3(BJ) single points on 2 structures in our DFT code, with a search for lower electronic states (77 atoms): 36 s on one H100.", "r²SCAN+rVV10 force constants by finite differences in our DFT code, 3 runs (72 to 77 atoms): 239 to 3,057 s each on 16 vCPUs (AMD EPYC, AMD EPYC 9755, Intel Xeon).", "r²SCAN+rVV10 force constants by finite differences in our DFT code (5 atoms): 70 s on 8 vCPUs (AMD EPYC)."]}